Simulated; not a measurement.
{"formula": "Cu2CdSiSe2S2", "space_group": "C2", "property": "point defect", "of": {"defect": "Cd vacancy"}, "method": {"name": "r²SCAN supercell at one k-point, searched from several starting structures in PBEsol, corrected for its size, and set against HSE06's band edges", "program": "VASP 6.6.1, with our DFT code for the band edges and the permittivity, and pydefect 0.10.1 for the correction"}, "notes": ["Charges from +2 to −2 were calculated, in a supercell of 48 atoms whose images lie 10.3 Å apart. There, at one mean-value k-point, away from Γ, VASP relaxed 24 defect structures with PBEsol, and then, with r²SCAN, the best at each charge that the defect held. A relaxation stops, often at its first step in the second functional, once it is predicted to gain under 4 meV more in the first or 8 meV in the second, and that gain is counted. One that runs out of steps may have up to 50 meV left. The size correction (after Kumagai and Oba) uses a static permittivity of 9.6 to 10.7 by axis.", "The remaining notes are on the crystal's structure and ground state.", "r²SCAN puts Cu's and Ag's filled d levels too high, so such a compound's gap is typically 0.6 to 1.1 eV too narrow, and can close."], "caution": "Some of these results are doubtful; see the notes after them.", "values": {"host_band_gap_eV": 1.86, "stable_charges": [0, -1, -2], "further_charges_may_be_stable": true, "transition_levels": [{"charges": "0/-1", "above_valence_band_eV": null, "below_conduction_band_eV": null}, {"charges": "-1/-2", "above_valence_band_eV": 0.38, "below_conduction_band_eV": 1.49}], "formation_energy_with_fermi_level_at_valence_band_top_eV": {"0": null, "-1": 2.33, "-2": 2.7}, "formation_energy_with_fermi_level_in_mid_gap_eV": 0.84, "growth_for_these_energies": {"favours_the_defect": "most", "chemical_potentials_from_elements_at_0_K_eV": {"Cd": -0.9}, "in_equilibrium_with": ["the phases into which the crystal would decompose, in its place", "solid CdSe from the Materials Project", "solid Cu₄Si from our own calculations", "solid Cd₄SiSe₆ from the Materials Project", "solid Cu₂CdSiSe₄ from the Materials Project"]}, "unpaired_electrons": {"-1": 1, "-2": 0}}, "structure": {"cell": {"a": 11.878, "b": 5.59, "c": 5.598, "beta": 117.18}, "sites": [["Cu", "4c", 0.2504, 0, 0.2791], ["Cd", "2a", 0, 0.4972, 0], ["Si", "2b", 0, 0.018, 0.5], ["Se", "4c", 0.1342, 0.7866, 0.8546], ["S", "4c", 0.1269, 0.2277, 0.4059]], "relaxed_in": "r²SCAN", "starting_structure": "a calculated one from the Open Quantum Materials Database"}, "ground_state": {"method": "r²SCAN", "program": "our DFT code", "energy_above_hull_meV_per_atom": 12, "magnetic_order": "none"}, "notes_on_the_results": {"notes": ["Aligned by the mean electrostatic potential, HSE06's valence-band top lies 0.65 eV below r²SCAN's, and its conduction-band bottom 0.13 eV above r²SCAN's, whose gap is 1.08 eV with the supercell's settings. Unless it is said below, a deep level stays put while those edges move, so its depth changes by that edge's shift.", "The level (0/−1) isn't given: a further hole may well be held like the one before it, but this method can't show how deeply. It isn't known whether the defect can turn positive. At a charge of −1 the hole has a wide orbital made of the band's own states, so that hole's energy is counted from the valence-band top, and moves with it from r²SCAN to HSE06.", "At a charge of −2, its 2 nearest S (at first 2.56 Å away) move about 0.1 Å inwards, and its 2 nearest Se (at first 2.65 Å away) move about 0.2 Å inwards. At a charge of −1, with one unpaired electron, its 2 nearest S (at first 2.56 Å away) move about 0.15 Å inwards, and its 2 nearest Se (at first 2.65 Å away) move about 0.25 Å inwards.", "These energies put the crystal 12 meV per atom above its competing phases of other formulas, which is within the functional's error, so it is taken as level with them, which narrows the chemical potentials' range or fixes them.", "The following capture's numbers are only for information, and aren't settled, since a carrier has a wide orbital, which so small a cell confines. At a charge of −1 the defect can capture an electron from the conduction-band bottom, which frees 1.49 eV. The atoms then move, by 1.1 amu^½ Å in mass-weighted distance, and give 0.08 eV to phonons, so the emission peaks at 1.41 eV. Of that relaxation, 0.06 eV is the correction for the cell's size, mostly for the ions' polarisation beyond it. The motion and its forces are only those within the cell. They relax too little within the cell for the phonons' energy to be told from noise, but by a classical estimate the band is 0.15 eV wide at half its height at 300 K. As it came, that energy is 29 meV, for a Huang–Rhys factor of 2.6, which is only for information. The two states' parabolas cross 6.6 eV up, which is the classical barrier to capture without light. Any error in HSE06's gap passes into these energies.", "At a charge of +1 and 0 at least one starting structure didn't settle, or rearranged the whole cell, and is left out. At a charge of 0 or above, the vacancy's holes can bond the anions around it in many ways. So further starting structures brought those anions together, or moved one towards the empty site. The most promising new structures, if any, were also relaxed in r²SCAN, and count where it finds them clearly lower. A still lower one isn't ruled out.", "These further numbers aren't settled. By r²SCAN's own states, at +2, 0, −1 and −2, (0/−1) lies 0.00 eV inside the valence band. A carrier in a wide orbital is counted from its band edge there, and moves with it from r²SCAN to HSE06. The energy of so spread a hole depends on the cell. At its one k-point, the perfect crystal's highest filled level lies 0.16 eV below the valence-band top.", "These numbers aren't settled, and are only for information. With the Fermi level at the valence-band top, the formation energy came out at 2.23 eV or less at a charge of 0. A bound isn't a run's energy, but that of the next charge with a weakly bound carrier added.", "With the Fermi level at the valence-band top, the formation energy is 3.25 eV at a charge of +2. By these runs that charge is never stable, and in a larger cell the defect may not keep it.", "With the Fermi level less than 0.51 eV below the conduction-band bottom its energy is below zero, so it would form until it had pushed the Fermi level back."], "on_the_method": {"known_error": "This sort of defect wasn't checked systematically, but donors' levels deeper than 0.1 eV were 0.4 eV from measured ones on average, and anion vacancies' 0.6 eV; formation energies were 0.5 eV off for Schottky and Frenkel pairs, nearly all in halides, and a like calculation of neutral oxygen vacancies was 0.8 eV off."}}, "run_times": {"this_property": ["Our DFT code, r²SCAN single point (8 atoms, 60 k-points): 9 s on 4 vCPUs (Intel Xeon 6975P-C).", "Our DFT code, HSE06 single point with band energies (8 atoms, 5×5×5 k-mesh, bands at 2 k-points): 2.1 min on 16 vCPUs (AMD EPYC).", "Our DFT code, r²SCAN single point with band energies (8 atoms, 128 k-points, bands at 4 k-points): 16 s on 4 vCPUs (AMD EPYC).", "Our DFT code, r²SCAN DFPT Γ-point phonons, permittivity and Born charges with their ground state (8 atoms, 128 k-points, 363-point k-mesh for the density and further k-points of its own for the field's response): 6.0 min on 4 vCPUs (Intel Xeon 6975P-C).", "pydefect, finite-size charge corrections, 20 runs: 2 to 4 s each on 4 vCPUs (AMD EPYC), summing to 61 s.", "Its runs, timed or not, include those on the perfect crystal, and any on an element, but not those behind its hull of competing phases."]}}